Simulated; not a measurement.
{"formula": "BaTiO3", "space_group": "R3m", "property": "a dopant's or impurity's charge states, levels and formation energy", "of": {"defect": "interstitial P"}, "series": ["Guests between the atoms in BaTiO3 (R3m)", "P between the atoms in different crystals"], "results": {"r²SCAN": {"method": {"name": "r²SCAN supercell at one k-point, searched from several starting structures in PBEsol, corrected for its size, and set against HSE06's band edges, with the energies of the states that are stable or nearly so from a larger supercell of 130 atoms", "program": "VASP 6.6.1 for the supercells and the alignment of the band edges, and our DFT code for the host's permittivities, gap in HSE06 and competing phases, with our own scripts for the search, the relaxations and the size correction", "known_error": "As it's run here, against 10 measured levels of interstitials (all in Si or Ge), this method was 0.08 eV off on average, or 7% of the gap (18% at worst), where guessing mid-gap is 27% off. Any that it didn't find in the gap (2) count as at its edge. That passed our mark. The tests of the method as it's run here weren't blind: the calculation, and our rules for which values count, were refined after results on those cases had been seen, though nothing was fitted to them. Formation energies were checked only for 8 interstitial 3d metals in Si, and were 0.43 eV (16%) from measured ones on average, and mostly too low.", "formation_energies": "They are VASP's, all lowered by 0.34 eV, which is our DFT code's difference from it on single points at a charge of +3, each with its own elements. That is because VASP's PAW files here are lighter. At a charge of +5 the shifted energy still lies about 0.25 eV above our DFT code's. The codes' difference can change with the guest's valence and bonds, so at another charge most of that shift may not apply."}, "values": {"host_band_gap_in_HSE06_eV": 3.96, "stable_charges": null, "transition_levels": [{"charges": "+5/+3", "above_valence_band_eV": 1.65, "below_conduction_band_eV": 2.31}, {"charges": "+3/+2", "rests_on": "the carrier's orbital in the distorted cell without it, which avoids self-interaction", "above_valence_band_eV": 3.5, "below_conduction_band_eV": 0.46, "kind": "electron localised at the defect"}, {"charges": "+2/+1", "above_valence_band_eV": null, "below_conduction_band_eV": null}], "formation_energy_with_fermi_level_at_valence_band_top_eV": {"+5": -7.77, "+4": -5.15, "+3": -4.46, "+2": -0.97, "+1": null}, "formation_energy_with_fermi_level_in_mid_gap_eV": 1.47, "growth_for_these_energies": {"favours_the_defect": "most", "chemical_potentials_from_elements_at_0_K_eV": {"P": -0.31}, "in_equilibrium_with": ["solid TiP from the Materials Project", "solid Ba₃(PO₄)₂ from the Materials Project", "solid Ba₄Ti₁₂O₂₇ from the Materials Project"]}, "unpaired_electrons": {"+5": 0, "+3": 0, "+2": 1}, "capture_of_a_carrier": {"charge_before": 2, "captures": "hole", "zero_phonon_line_eV": 3.5, "relaxation_energy_eV": 0.81, "mean_phonon_energy_meV": 87, "huang_rhys_factor": 9.3, "classical_barrier_to_nonradiative_capture_eV": 2.24, "emission_peak_if_radiative_eV": 2.69, "emission_width_at_300_K_eV": 0.65}}, "bader_charges": {"method": "Bader's partition of r²SCAN's density in our DFT code, on VASP's structures and spins, in units of e. They are usually much smaller than formal charges.", "by_the_cell's_charge": {"+5": {"guest": 3.89, "nearest_neighbours": [{"element": "O", "count": 4, "mean_charge": -1.53, "in_the_perfect_crystal": -1.29}]}, "+3": {"guest": 2.7, "nearest_neighbours": [{"element": "O", "count": 3, "mean_charge": -1.54, "in_the_perfect_crystal": -1.29}]}, "−1": {"guest": 0.12, "nearest_neighbours": [{"element": "O", "count": 1, "mean_charge": -1.42, "in_the_perfect_crystal": -1.29}]}}}, "second_code": {"method": "Our DFT code repeated the stable states in r²SCAN as single points on VASP's structures and spins, with its own PAW files and its own energies of the elements. It then searched each for a lower electronic state, with the spin free and the atoms held. The structures, the band edges, any change in a larger supercell and any hydrogen-like estimate are taken from the first calculation, so those aren't checked. For a localised carrier only the closed shell at its structure was repeated, since its energy is taken from that.", "levels_above_valence_band": {"(+5/+3)": {"VASP_eV": 1.65, "dft_eV": 1.78, "difference_as_percent_of_the_gap": 3.1}, "(+3/+2)": {"VASP_eV": 3.5, "dft_eV": 3.52, "difference_as_percent_of_the_gap": 0.5}}, "formation_energy_from_the_elements_in_mid_gap": {"dft_eV": 1.16, "difference_as_percent": -22.6}, "search_by_charge": {"+5": "It found no state more than 0.05 eV lower.", "+3": "It found no state more than 0.05 eV lower.", "−1": "It found no state more than 0.05 eV lower."}}, "g0w0": {"method": "Our DFT code ran G₀W₀ from r²SCAN, without spin–orbit coupling, on the host's own cell, with a k-mesh of 4×4×4, and on the defect's closed shells, with the supercell's 60 sites and one k-point. A closed shell's quasiparticle gives the level with the atoms held, and our own code corrects that for the cell's size, taking its charge as a point. VASP's energy of the relaxation that follows is added where an electron leaves, and subtracted where one arrives. A level that takes several electrons at once is the mean of its steps. These levels weren't converged in the cell's size or checked against measurements, and a d or f level can depend strongly on the functional from which G₀W₀ starts.", "host's_gap_eV": 4.08, "levels": {"(+5/+3)": {"r²SCAN's_level_as_percent_of_HSE06's_gap": 42, "G₀W₀'s_level_above_its_valence_band_eV": 1.39, "as_percent_of_its_gap": 34, "steps": [{"from_charge": 5, "to_charge": 4, "G₀W₀'s_level_with_the_atoms_held_eV": 3.05, "r²SCAN's_relaxation_energy_eV": 0.54, "doubt": "Relaxed from its copy nearest the initial structure, the final state lies 0.11 eV lower in this supercell, so the relaxation energy is unsure by at least that difference.", "change_in_a_larger_supercell_eV": 0.02}, {"from_charge": 3, "to_charge": 4, "G₀W₀'s_level_with_the_atoms_held_eV": -0.37, "r²SCAN's_relaxation_energy_eV": 1.09, "change_in_a_larger_supercell_eV": -0.47}]}}}}, "HSE06": {"method": {"name": "HSE06 supercell at one k-point, with the atoms relaxed from where r²SCAN left them after a search in PBEsol, and corrected for its size, with r²SCAN's changes of energy in a larger supercell of 130 atoms", "program": "Our DFT code, after the semilocal runs in VASP 6.6.1, with our own scripts for the search, the relaxations and the size correction", "known_error": "As it's run here, against 9 measured levels of interstitials (all in Si or Ge), this method was 0.13 eV off on average, or 12% of the gap (28% at worst), where guessing mid-gap is 26% off. Any that it didn't find in the gap (2) count as at its edge. That missed our pass mark, since it lacked over a fifth of the levels. It gave no value for 1 more. The tests of the method as it's run here weren't blind: the calculation, and our rules for which values count, were refined after results on those cases had been seen, though nothing was fitted to them."}, "values": {"host_band_gap_eV": 4.16, "stable_charges": [5, 3, 2, -1], "transition_levels": [{"charges": "+5/+3", "above_valence_band_eV": 1.88, "below_conduction_band_eV": 2.28}, {"charges": "+3/+2", "above_valence_band_eV": 3.6, "below_conduction_band_eV": 0.56}, {"charges": "+2/-1", "above_valence_band_eV": 3.74, "below_conduction_band_eV": 0.42}], "capture_of_a_carrier": {"charge_before": 2, "captures": "hole", "zero_phonon_line_eV": 3.6, "relaxation_energy_eV": 1.17, "mean_phonon_energy_meV": 88, "huang_rhys_factor": 13.3, "classical_barrier_to_nonradiative_capture_eV": 1.26, "emission_peak_if_radiative_eV": 2.43, "emission_width_at_300_K_eV": 0.78}}}, "DD-RSH-CAM": {"method": {"name": "DD-RSH-CAM supercell at one k-point, with the atoms relaxed from where r²SCAN left them after a search in PBEsol, and corrected for its size, with r²SCAN's changes of energy in a larger supercell of 130 atoms", "program": "Our DFT code, after the semilocal runs in VASP 6.6.1, with our own scripts for the search, the relaxations and the size correction", "known_error": "As it's run here, against 9 measured levels of interstitials (all in Si or Ge), this method was 0.23 eV off on average, or 20% of the gap (54% at worst), and mostly too high, where guessing mid-gap is 26% off. Any that it didn't find in the gap (2) count as at its edge. That missed our pass mark, since it lacked over a fifth of the levels. It gave no value for 1 more. The tests of the method as it's run here weren't blind: the calculation, and our rules for which values count, were refined after results on those cases had been seen, though nothing was fitted to them."}, "values": {"host_band_gap_eV": 5.19, "stable_charges": [5, 3, 2, -1], "transition_levels": [{"charges": "+5/+3", "above_valence_band_eV": 2.5, "below_conduction_band_eV": 2.69}, {"charges": "+3/+2", "above_valence_band_eV": 4.04, "below_conduction_band_eV": 1.15}, {"charges": "+2/-1", "above_valence_band_eV": 4.46, "below_conduction_band_eV": 0.73}], "capture_of_a_carrier": {"charge_before": 2, "captures": "hole", "zero_phonon_line_eV": 4.04, "relaxation_energy_eV": 1.23, "mean_phonon_energy_meV": 89, "huang_rhys_factor": 13.8, "classical_barrier_to_nonradiative_capture_eV": 1.62, "emission_peak_if_radiative_eV": 2.81, "emission_width_at_300_K_eV": 0.8}}}}, "formation_energy_from_the_elements_in_mid_gap": {"about": "The guest comes from its element at 0 K, and any atom that it replaces returns to its own, so no compound limits their chemical potentials. The Fermi level is in the middle of HSE06's gap, and each method has its own lowest charge there. The elements have r²SCAN's structures and magnetic orders in each method, but for weak moments and moves worth under 0.05 eV, and any change that r²SCAN found in a larger supercell is added in each. Unless it's noted otherwise, the r²SCAN and rev-vdW-DF2 values are VASP's, shifted by our DFT code's difference from it on single points in r²SCAN. The HSE06 value comes from the same code and supercells as its levels, with no dispersion forces. The rev-vdW-DF2 value comes from single points in VASP on r²SCAN's structures and spins, at each charge within 0.5 eV of the lowest in r²SCAN. HSE06's and rev-vdW-DF2's formation energies haven't been checked against measurements. The shift of VASP's values is 0.34 eV downwards.", "r²SCAN": {"program": "VASP, shifted towards our DFT code", "charge": 3, "energy_eV": 1.16}, "HSE06": {"program": "our DFT code", "charge": 3, "energy_eV": 0.99, "by_charge_with_fermi_level_at_valence_band_top_eV": {"+5": -9.0, "+3": -5.25, "+2": -1.65, "−1": 9.58}}, "rev-vdW-DF2": {"program": "VASP, shifted towards our DFT code", "charge": 3, "energy_eV": 1.61}, "agreement": {"on_the_sign": "they agree", "spread_eV": 0.62, "spread_as_percent_of_the_mean_size": 49}}, "explaining_quantities": {"about": "These are for the first supercell, and the charges that came out stable, except those whose energy is only an estimate. Each functional relaxes from the last one's structure, and stops once it's predicted to gain under 8 meV more (16 in r²SCAN, after its first step), so distances may be a few hundredths of an Å off its own minimum, or still the last one's. One k-point can split bonds that should be equal, by as much as 6% for a soft centre in a narrow gap, and so a splitting of that size doesn't show a real distortion. A guest's move off its site may be false too. Orbitals are Kohn–Sham ones at the supercell's one k-point, which misses the band edges, and count from that functional's own valence-band top with no correction for the cell's charge, so they aren't transition levels. The nearest atoms needn't all be bonded.", "host_band_edges_on_r²SCAN's_structure_with_the_mean_potentials_aligned": {"r²SCAN": {"valence_band_top_eV": 0.0, "conduction_band_bottom_eV": 2.83}, "HSE06": {"valence_band_top_eV": -0.73, "conduction_band_bottom_eV": 3.23}}, "host_static_permittivity_in_r²SCAN_principal_values": [23.8, 46.5, 46.5], "r²SCAN": {"moments_and_shares": "within VASP's atomic spheres", "by_charge": {"+5": {"is_settled": false, "nearest_atoms_Å": {"O": [1.52, 1.52, 1.56, 1.56]}, "largest_move_of_a_host_atom_Å": 1.71, "the_cell's_moment_μB": 0, "highest_filled_orbital": {"eV": -0.14, "percent_on_the_guest": 0}, "lowest_empty_orbital": {"eV": 2.35, "percent_on_the_guest": 0}}, "+3": {"is_settled": false, "nearest_atoms_Å": {"O": [1.54, 1.54, 1.54], "Ti": [2.2]}, "largest_move_of_a_host_atom_Å": 1.07, "the_cell's_moment_μB": 0, "highest_filled_orbital": {"eV": -0.05, "percent_on_the_guest": 10}, "lowest_empty_orbital": {"eV": 2.79, "percent_on_the_guest": 0}}, "+2": {"is_settled": false, "nearest_atoms_Å": {"O": [1.56, 1.56, 1.56], "Ti": [2.19]}, "largest_move_of_a_host_atom_Å": 1.12, "percent_of_the_trapped_carrier_on_the_guest": 0}, "-1": {"is_settled": false, "nearest_atoms_Å": {"O": [1.59, 2.65], "Ti": [2.24, 2.34]}, "largest_move_of_a_host_atom_Å": 1.26, "the_cell's_moment_μB": 0, "highest_filled_orbital": {"eV": 1.77, "percent_on_the_guest": 29}, "lowest_empty_orbital": {"eV": 2.86, "percent_on_the_guest": 0}}}}, "HSE06": {"moments_and_shares": "Hirshfeld's and Voronoi's, in our DFT code", "by_charge": {"+5": {"nearest_atoms_Å": {"O": [1.51, 1.52, 1.56, 1.56]}, "largest_move_of_a_host_atom_Å": 1.66, "the_cell's_moment_μB": 0, "highest_filled_orbital": {"eV": -0.13, "percent_on_the_guest": 0}, "lowest_empty_orbital": {"eV": 3.72, "percent_on_the_guest": 1}}, "+3": {"nearest_atoms_Å": {"O": [1.54, 1.54, 1.54], "Ti": [2.21]}, "largest_move_of_a_host_atom_Å": 1.02, "the_cell's_moment_μB": 0, "highest_filled_orbital": {"eV": 0.1, "percent_on_the_guest": 20}, "lowest_empty_orbital": {"eV": 4.16, "percent_on_the_guest": 0}}, "+2": {"nearest_atoms_Å": {"O": [1.56, 1.56, 1.56], "Ti": [2.21]}, "largest_move_of_a_host_atom_Å": 1.08, "the_cell's_moment_μB": 1, "moment_on_the_guest_μB": 0.04, "highest_filled_orbital": {"eV": 2.67, "percent_on_the_guest": 3}, "lowest_empty_orbital": {"eV": 4.19, "percent_on_the_guest": 0}}, "-1": {"nearest_atoms_Å": {"O": [1.61, 2.68], "Ti": [2.25, 2.35]}, "largest_move_of_a_host_atom_Å": 1.28, "the_cell's_moment_μB": 0, "highest_filled_orbital": {"eV": 2.18, "percent_on_the_guest": 44}, "lowest_empty_orbital": {"eV": 4.28, "percent_on_the_guest": 2}}}}, "DD-RSH-CAM": {"moments_and_shares": "Hirshfeld's and Voronoi's, in our DFT code", "by_charge": {"+5": {"nearest_atoms_Å": {"O": [1.5, 1.51, 1.54, 1.55]}, "largest_move_of_a_host_atom_Å": 1.63, "the_cell's_moment_μB": 0, "highest_filled_orbital": {"eV": -0.14, "percent_on_the_guest": 0}, "lowest_empty_orbital": {"eV": 4.63, "percent_on_the_guest": 1}}, "+3": {"nearest_atoms_Å": {"O": [1.53, 1.53, 1.53], "Ti": [2.21]}, "largest_move_of_a_host_atom_Å": 1.0, "the_cell's_moment_μB": 0, "highest_filled_orbital": {"eV": 0.13, "percent_on_the_guest": 21}, "lowest_empty_orbital": {"eV": 5.19, "percent_on_the_guest": 0}}, "+2": {"nearest_atoms_Å": {"O": [1.55, 1.55, 1.55], "Ti": [2.23]}, "largest_move_of_a_host_atom_Å": 1.08, "the_cell's_moment_μB": 1, "moment_on_the_guest_μB": 0.03, "highest_filled_orbital": {"eV": 2.47, "percent_on_the_guest": 3}, "lowest_empty_orbital": {"eV": 5.22, "percent_on_the_guest": 0}}, "-1": {"nearest_atoms_Å": {"O": [1.6, 2.68], "Ti": [2.27, 2.35]}, "largest_move_of_a_host_atom_Å": 1.28, "the_cell's_moment_μB": 0, "highest_filled_orbital": {"eV": 2.57, "percent_on_the_guest": 48}, "lowest_empty_orbital": {"eV": 5.37, "percent_on_the_guest": 2}}}}}, "structure": {"host": {"relaxed_in": "r²SCAN", "relaxed_by": "our DFT code", "cell": {"a": 5.68, "c": 6.994}, "sites": [["Ba", "3a", 0, 0, 0], ["Ti", "3a", 0, 0, 0.4865], ["O", "9b", 0.1634, 0.8366, 0.3496]], "starting_structure": "a measured one from the Crystallography Open Database"}, "defect_in_r²SCAN": {"supercell_vectors_Å": [[-5.68, 6.558, -4.663], [2.84, 8.198, 4.663], [5.68, 6.558, -4.663]], "the_16_nearest_atoms_from_the_guest_by_charge_Å": {"+5, not settled": [["O", -1.08, 0.77, 0.74], ["O", 0.29, -1.36, 0.62], ["O", 1.32, 0.84, 0.04], ["O", -0.47, -0.23, -1.47], ["Ti", 1.08, 1.05, -2.04], ["O", -0.06, 2.3, -1.5], ["O", 2.05, -0.54, -1.97], ["Ba", 0.37, 0.19, 3.02], ["Ba", -2.56, -1.61, 0.66], ["Ba", 3.2, -1.33, 0.48], ["Ba", 0.44, -3.0, -1.78], ["Ba", -2.52, 1.82, -1.77], ["Ba", 0.41, 3.53, 0.66], ["Ti", -2.6, 1.91, 1.67], ["Ti", 0.43, -3.21, 1.74], ["O", -1.02, -2.26, 2.95]], "+3, not settled": [["O", 1.26, 0.75, 0.47], ["O", -1.29, 0.73, 0.44], ["O", 0.0, -1.47, 0.47], ["Ti", 0.01, -0.03, -2.2], ["O", 1.54, -0.94, -2.13], ["Ba", 0.03, 0.0, 2.83], ["O", -0.02, 1.75, -2.29], ["O", -1.53, -0.9, -2.28], ["Ba", -2.84, -1.66, 0.11], ["Ba", 0.01, 3.31, 0.12], ["Ba", 2.88, -1.63, 0.17], ["Ti", -2.97, 1.72, 1.24], ["Ti", -0.05, -3.39, 1.44], ["Ti", 2.98, 1.71, 1.37], ["O", -1.37, 2.48, 2.51], ["O", -2.84, -0.09, 2.52]], "+2, not settled": [["O", 1.26, 0.76, 0.52], ["O", -1.29, 0.74, 0.48], ["O", 0.0, -1.46, 0.56], ["Ti", 0.01, -0.1, -2.19], ["O", 1.61, -0.93, -2.06], ["Ba", 0.02, 0.02, 2.87], ["O", -1.64, -0.88, -2.19], ["O", -0.06, 1.78, -2.29], ["Ba", -2.85, -1.65, 0.17], ["Ba", 2.88, -1.62, 0.23], ["Ba", 0.0, 3.31, 0.17], ["Ti", -2.96, 1.72, 1.29], ["Ti", -0.06, -3.36, 1.5], ["Ti", 2.95, 1.72, 1.42], ["O", -1.38, 2.49, 2.57], ["O", -2.85, -0.07, 2.57]], "-1, not settled": [["O", 0.5, 0.87, 1.23], ["Ti", 1.84, -0.76, -1.04], ["Ti", -1.39, 1.16, 1.49], ["O", 0.14, -1.53, -2.16], ["Ba", -1.37, -2.47, 0.23], ["Ba", -1.38, 1.08, -2.27], ["O", -2.89, 0.21, 0.28], ["O", 1.68, 0.98, -2.22], ["O", 2.98, 0.08, 0.15], ["O", -1.35, 2.64, 0.3], ["O", 1.71, -2.44, 0.17], ["O", -1.32, -0.65, 2.6], ["Ba", 1.68, -0.79, 2.64], ["Ba", 1.65, 2.78, 0.15], ["O", -0.11, 2.1, 2.95], ["O", -2.69, -1.45, -2.07]]}}}, "notes": {"on all the methods": ["Charges from +5 to −3 were calculated, in a supercell of 60 atoms whose images lie 9.8 Å apart. There, at one mean-value k-point, away from Γ, VASP relaxed 216 defect structures with PBEsol, and then, with r²SCAN, the best at each charge that the defect held. A relaxation stops, often at its first step in the second functional, once it is predicted to gain under 4 meV more in the first or 8 meV in the second (16 after its first step), and that gain is counted. One that runs out of steps may have up to 50 meV left. The size correction (after Kumagai and Oba) uses a static permittivity of 24 to 47 by axis. Of the structures in PBEsol, 144 began from random places, at charges of +5, +4, +3, +1, 0 and −1, and 26 of these came to no usable end. An earlier best structure at each such charge was also relaxed further in PBEsol, towards a tolerance of 0.2 meV. Where PBEsol left other forms near the best there, the lowest few were relaxed in r²SCAN too. Last, seven in PBEsol began from the best structure of a nearby charge. That stage, with its finds carried to nearby charges, lowered the first supercell's own state by 0.34 eV at +5, 0.55 eV at +3 and 0.09 eV at +1. Since the first supercell's size can decide between close structures, one more of them, at a charge of +5, was relaxed in r²SCAN in a larger one too. No clearly lower state came of that.", "Only its likeliest places and some random ones were calculated, so a lower one may have been missed.", "A guest that takes a host atom's site, and leaves that atom between the others, can count as this defect too, but the search often misses such forms. The values aren't compared with those of the two as separate defects, which may cost less.", "Only the nearest neighbours are listed, so longer bonds may be left out.", "Every value leaves out spin–orbit coupling, which in r²SCAN hardly changes the host's gap.", "The host was relaxed with its symmetry kept. On a coarser k-mesh that both codes took, VASP's gap with the supercell's PAW files differs from our DFT code's in HSE06 by −0.079 eV (−2.0%), and in DD-RSH-CAM by −0.089 eV (−1.8%). The conduction-band bottom is set by our DFT code's gap, so depths below it from VASP's cells would change by as much against VASP's own.", "DD-RSH-CAM's share of exact exchange comes from the electronic permittivity in r²SCAN, and wasn't made self-consistent. Fitted to the screening in the random-phase approximation on r²SCAN's bands, its inverse range is 1.46 Å⁻¹.", "The search can still miss a lower structure. In 91 settled defects of a random sample, twelve further random starting structures at each charge that they held lowered the least energy at some Fermi level by over 0.1 eV in 11, in r²SCAN's first supercell. The median of those falls was 0.4 eV (17% of the gap), and the largest 1.9 eV. Counting unstable charges too, 27 of 424 states fell by over 0.1 eV. This record's search had one more round than was tested there, and how often that still misses a structure wasn't measured.", "At a charge of +5 and +1, the search's last stage replaced its earlier state, for a gain of under 0.5 eV. That earlier state could still be the lower in a larger supercell or a hybrid.", "To scale any error here, 0.1 eV is 2.5% of this crystal's gap in HSE06. The tests and other runs of ours that the methods' notes cite mostly used earlier builds of the programs."], "on r²SCAN": ["Aligned by the mean electrostatic potential, HSE06's valence-band top lies 0.73 eV below r²SCAN's, and its conduction-band bottom 0.41 eV above r²SCAN's, whose gap is 2.83 eV with the supercell's settings. Unless it is said below, a deep level stays put while those edges move, so its depth changes by that edge's shift.", "With r²SCAN, VASP also relaxed the states that are stable or nearly so in a larger supercell, of 130 atoms whose images lie 12.7 Å apart, and corrected them likewise. That changed their energies by +0.22 eV at +5, +0.24 eV at +4, −0.23 eV at +3, −0.23 eV at +2 with the electron trapped, −0.15 eV at +1, 0.00 eV at 0 and +0.08 eV at −1. The results include those changes, while the structures and the relaxation that follows a capture are the first cell's. Any other charge takes the change of the nearest one that was repeated without a trapped carrier. Counting from the valence-band top, the first cell alone gave (+5/+3) at 1.88 eV; (+3/+2) at 3.49 eV; (+2/−1) unsettled at 3.49 eV. A still larger cell might move (+5/+3) and the formation energy by up to as much again, either way.", "The level (+5/+3) takes more than one electron at once (negative U), and there the charge +4 lies 0.97 eV higher. At the level (+3/+2) the electron is localised on a single Ti (one with 3 O neighbours). Its energy is taken from the orbital that it fills, in the distorted cell with that orbital empty, since r²SCAN would spread it out, and moves with the conduction-band bottom from r²SCAN to HSE06. The level (+2/+1) isn't given: a further electron may well be held like the one before it, but this method can't show how deeply.", "At a charge of −1, it has 1 O at 1.59 Å, and one O atom has moved 1.3 Å away from it. At a charge of +3, it has 3 O at 1.54 Å, and one Ti atom has moved 1.1 Å away from it. At a charge of +5, it has 4 O at 1.52 to 1.56 Å, and one Ti atom has moved 1.7 Å away from it. At a charge of +2 the defect has the localised electron. 69% of its orbital is on one Ti, with 10% on another Ti nearby. The first Ti's 3 bonds to O, of 1.78 Å, lengthen by between 0.03 and 0.10 Å.", "At a charge of +1 it or the atoms near it can rearrange, but the best such structure that was found misses being stable by 0.53 eV where it comes nearest: it has 2 O at 1.61 to 1.67 Å, and one Ti atom has moved 0.8 Å away from it.", "From its element at 0 K, whatever else that would form, it costs 0.31 eV less.", "At a charge of +2 the defect can capture a hole from the valence-band top, which frees 3.50 eV. The atoms then move, by 1.4 amu^½ Å in mass-weighted distance, and give 0.81 eV to phonons, so the emission peaks at 2.69 eV. Of that relaxation, 0.34 eV is the correction for the cell's size, mostly for the ions' polarisation beyond it. The motion and its forces are only those within the cell. By the forces that set off that motion, the phonons' mean energy is 87 meV, and so the Huang–Rhys factor is 9.3. That makes the band 0.63 eV wide at half its height in the cold, and 0.65 eV at 300 K. The two states' parabolas cross 2.2 eV up, which is the classical barrier to capture without light. Any error in HSE06's gap passes into these energies. Stiff modes rule the phonons' mean energy, so the Huang–Rhys factor is a lower bound. The hole is taken from its band's edge, though by this method it first traps itself in this crystal, by 0.28 eV, which would lower the zero-phonon line by as much. In our tests of an earlier version of this method in GaN, emission peaks were 0.15 to 0.9 eV too low, or 4 to 26% of its gap.", "At a charge of +5 the correction for the cell's size is 2.0 eV. It takes the charge as a point, and hasn't been tested here at so high a charge, so what rests on that state is less sure than usual.", "These further numbers aren't settled. By r²SCAN's own states, at +5, +4, +3, +1, 0 and −1, without the trapped one, (+3/−1) lies 0.39 eV below the conduction-band bottom.", "By this method an electron also traps itself in the perfect crystal, by 0.26 eV, so no more than the rest of its depth binds it to the defect. Whether a charge more negative than +1 is stable isn't known, since that turns on an energy that this method can't give.", "These numbers aren't settled, and are only for information. The charges that came out stable are +5, +3, +2 and −1. With the Fermi level at the valence-band top, the formation energy came out at 2.93 eV or less at a charge of +1, 6.87 eV at 0 and 9.82 eV at −1. A bound isn't a run's energy, but that of the next charge with a weakly bound carrier added. Counted from the valence-band top, the runs put the level (+2/−1) at 3.60 eV.", "O₂ is taken as no richer than at 1000 K and 1 bar, and all else is at 0 K. With the Fermi level less than 1.55 eV above the valence-band top its energy is below zero, so it would form until it had pushed the Fermi level back.", "The size correction reaches 2.0 eV in the first supercell, so the energy at a charge of +5 is less sure. In such a compound of Ti, HSE06's gap may be too wide as well as too narrow, and the levels' depths err with it. The edges' error also passes into the formation energies of charged states, and of those with a shallow or localised carrier.", "The chemical potentials rest on energies at 0 K in r²SCAN, by our DFT code, of the elements, the host and any competing phases, each relaxed within its symmetry and searched for lower magnetic states in small cells. Those phases were picked from lists of known and predicted crystals by earlier calculations and learned potentials' estimates, so one may have been missed. Unmeasured cells that seem to be only the host with a little of the guest weren't counted."], "on HSE06": ["Our DFT code then relaxed the perfect cell and seven of the defect's structures in HSE06, on the same lattice. The perfect cell's atoms moved by up to 0.04 Å, which gained 0.23 eV, and the defect's structures were given the same moves beforehand. The valence-band top and the gap of 4.16 eV are HSE06's by our DFT code for the crystal's own cell, whose atoms were relaxed likewise, but on a k-mesh and with its symmetry kept. That widened the gap by 0.20 eV.", "At each structure's end our DFT code searched for a lower electronic state, with the net spin free. The atoms were held in that search, so it can miss a state that is lower only once they have moved. For the states that count it found none more than 0.03 eV lower.", "With r²SCAN, VASP also relaxed the states that are stable or nearly so in a larger supercell, of 130 atoms whose images lie 12.7 Å apart, and corrected them likewise. That changed their energies by +0.22 eV at +5, +0.24 eV at +4, −0.23 eV at +3, −0.23 eV at +2, −0.15 eV at +1, 0.00 eV at 0 and +0.08 eV at −1. HSE06 wasn't run in that cell, and its energies at those charges are given the same changes. A still larger cell might move a level by up to as much again, either way. Any other charge takes the change of the nearest one that was repeated without a trapped carrier. Where its own electron is spread and not trapped, that state takes the change of the one without it.", "As the Fermi level rises through the gap, the defect's charge goes from +5 to +3, then +2, then −1. (+5/+3) lies 1.88 eV above the valence-band top and 2.28 eV below the conduction-band bottom. It takes more than one electron at once (negative U), and there the charge +4 lies 0.99 eV higher. (+3/+2) lies 3.60 eV above the valence-band top and 0.56 eV below the conduction-band bottom. (+2/−1) lies 3.74 eV above the valence-band top and 0.42 eV below the conduction-band bottom. It takes more than one electron at once (negative U), and there the charge +1 lies 0.40 eV higher and 0 lies 0.64 eV higher.", "Counting from the valence-band top, the study from r²SCAN's energies, in HSE06's gap of 3.96 eV on r²SCAN's structure, has (+5/+3) at 1.65 eV; (+3/+2) at 3.50 eV; (+2/−1) unsettled at 3.60 eV. That study's energy at a charge of +2 isn't plain r²SCAN's, whose self-interaction tends to spread a carrier. The trapped electron's energy is taken from its orbital, as calculated in the same structure without that carrier. Not all of that study's levels are settled.", "At a charge of −1, it has 1 O at 1.61 Å, and one O atom has moved 1.3 Å away from it. At a charge of +2, with one unpaired electron and 71% of the atoms' spin on one Ti, it has 3 O at 1.56 Å, and one Ti atom has moved 1.1 Å away from it. At a charge of +3, it has 3 O at 1.54 Å, and one Ti atom has moved 1.0 Å away from it. At a charge of +5, it has 4 O at 1.51 to 1.56 Å, and one Ti atom has moved 1.7 Å away from it.", "At a charge of +1 it can rearrange, but the best such structure that was found misses being stable by 0.40 eV where it comes nearest: it has 2 O at 1.61 to 1.66 Å, and one Ti atom has moved 0.9 Å away from it.", "The defect's own relaxation in HSE06 gained 0.27 eV at +5, 0.14 eV at +4, 0.19 eV at +3, 0.23 eV at +2, 0.17 eV at +1, 0.35 eV at 0 and 0.25 eV at −1. With self-interaction taken out, the study in r²SCAN traps an electron 0.46 eV from the conduction-band bottom, at a charge of +2. Methods can differ by half an eV or more on such a carrier, even on one structure.", "At a charge of +2 the defect can capture a hole from the valence-band top, which frees 3.60 eV. The atoms then move, by 1.6 amu^½ Å in mass-weighted distance, and give 1.17 eV to phonons, so the emission peaks at 2.43 eV. Of that relaxation, 0.44 eV is the correction for the cell's size, mostly for the ions' polarisation beyond it. The motion and its forces are only those within the cell. By the forces that set off that motion, the phonons' mean energy is 88 meV, and so the Huang–Rhys factor is 13. That makes the band 0.76 eV wide at half its height in the cold, and 0.78 eV at 300 K. The two states' parabolas cross 1.3 eV up, which is the classical barrier to capture without light. Any error in HSE06's gap passes into these energies. Stiff modes rule the phonons' mean energy, so the Huang–Rhys factor is a lower bound. This hybrid's light, as it's calculated here, wasn't checked against measurement.", "At a charge of +5 the correction for the cell's size is 0.5 eV. It takes the charge as a point, and hasn't been tested here at so high a charge, so what rests on that state is less sure than usual.", "In such a compound of Ti, HSE06's gap may be too wide as well as too narrow, and the levels' depths err with it."], "on DD-RSH-CAM": ["Our DFT code then relaxed the perfect cell and seven of the defect's structures in DD-RSH-CAM, on the same lattice. The perfect cell's atoms moved by up to 0.04 Å, which gained 0.33 eV, and the defect's structures were given the same moves beforehand. The valence-band top and the gap of 5.19 eV are DD-RSH-CAM's by our DFT code for the crystal's own cell, whose atoms were relaxed likewise, but on a k-mesh and with its symmetry kept. That widened the gap by 0.26 eV. DD-RSH-CAM's share of exact exchange falls from 100% at short range to 19% at long range, which is the inverse of the crystal's electronic permittivity, and is half way between at 0.3 Å. Where a band edge is made of d levels whose shell isn't full, DD-RSH-CAM's gap can be far too wide: by 1 to 3 eV in the monoxides from MnO to NiO (Liu et al., 2020, J. Phys.: Condens. Matter 32, 015502). In our tests it is 0.7 eV too wide in TiO₂, whose shell is empty, and in LiCoO₂, whose cobalt has no moment, it is 6.5 eV where HSE06 gives 4.2.", "At each structure's end our DFT code searched for a lower electronic state, with the net spin free. The atoms were held in that search, so it can miss a state that is lower only once they have moved. For the states that count it found none more than 0.03 eV lower.", "With r²SCAN, VASP also relaxed the states that are stable or nearly so in a larger supercell, of 130 atoms whose images lie 12.7 Å apart, and corrected them likewise. That changed their energies by +0.22 eV at +5, +0.24 eV at +4, −0.23 eV at +3, −0.23 eV at +2, −0.15 eV at +1, 0.00 eV at 0 and +0.08 eV at −1. DD-RSH-CAM wasn't run in that cell, and its energies at those charges are given the same changes. A still larger cell might move a level by up to as much again, either way. Any other charge takes the change of the nearest one that was repeated without a trapped carrier. Where its own electron is spread and not trapped, that state takes the change of the one without it.", "As the Fermi level rises through the gap, the defect's charge goes from +5 to +3, then +2, then −1. (+5/+3) lies 2.50 eV above the valence-band top and 2.69 eV below the conduction-band bottom. It takes more than one electron at once (negative U), and there the charge +4 lies 1.28 eV higher. (+3/+2) lies 4.04 eV above the valence-band top and 1.15 eV below the conduction-band bottom. (+2/−1) lies 4.46 eV above the valence-band top and 0.73 eV below the conduction-band bottom. It takes more than one electron at once (negative U), and there the charge +1 lies 0.55 eV higher and 0 lies 0.79 eV higher.", "Counting from the valence-band top, the study from r²SCAN's energies, in HSE06's gap of 4.0 eV, has (+5/+3) at 1.65 eV; (+3/+2) at 3.50 eV; (+2/−1) unsettled at 3.60 eV. That puts (+5/+3) 2.31 eV and (+3/+2) 0.46 eV below HSE06's conduction-band bottom. That study's energy at a charge of +2 isn't plain r²SCAN's, whose self-interaction tends to spread a carrier. The trapped electron's energy is taken from its orbital, as calculated in the same structure without that carrier. Not all of that study's levels are settled.", "At a charge of −1, it has 1 O at 1.60 Å, and one O atom has moved 1.3 Å away from it. At a charge of +2, with one unpaired electron and 76% of the atoms' spin on one Ti, it has 3 O at 1.55 Å, and one Ti atom has moved 1.1 Å away from it. At a charge of +3, it has 3 O at 1.53 Å, and one Ti atom has moved 1.0 Å away from it. At a charge of +5, it has 4 O at 1.50 to 1.55 Å, and one Ti atom has moved 1.6 Å away from it.", "At a charge of +1 it can rearrange, but the best such structure that was found misses being stable by 0.55 eV where it comes nearest: it has 2 O at 1.60 to 1.65 Å, and one Ti atom has moved 0.9 Å away from it.", "The defect's own relaxation in DD-RSH-CAM gained 0.50 eV at +5, 0.22 eV at +4, 0.34 eV at +3, 0.40 eV at +2, 0.27 eV at +1, 0.48 eV at 0 and 0.40 eV at −1. With self-interaction taken out, the study in r²SCAN traps an electron 0.46 eV from the conduction-band bottom, at a charge of +2. Methods can differ by half an eV or more on such a carrier, even on one structure.", "At a charge of +2 the defect can capture a hole from the valence-band top, which frees 4.04 eV. The atoms then move, by 1.7 amu^½ Å in mass-weighted distance, and give 1.23 eV to phonons, so the emission peaks at 2.81 eV. Of that relaxation, 0.42 eV is the correction for the cell's size, mostly for the ions' polarisation beyond it. The motion and its forces are only those within the cell. By the forces that set off that motion, the phonons' mean energy is 89 meV, and so the Huang–Rhys factor is 14. That makes the band 0.78 eV wide at half its height in the cold, and 0.80 eV at 300 K. The two states' parabolas cross 1.6 eV up, which is the classical barrier to capture without light. Any error in DD-RSH-CAM's gap passes into these energies. Stiff modes rule the phonons' mean energy, so the Huang–Rhys factor is a lower bound. This hybrid's light, as it's calculated here, wasn't checked against measurement.", "At a charge of +5 the correction for the cell's size is 0.6 eV. It takes the charge as a point, and hasn't been tested here at so high a charge, so what rests on that state is less sure than usual."]}, "run_times": ["HSE06 single point, with a search for lower states, in our DFT code, 2 runs (60 to 61 atoms): 133 to 247 s each on 8 vCPUs (AMD EPYC, Intel Xeon).", "HSE06 relaxation, with a search for lower states, in our DFT code, 8 runs (60 to 61 atoms): 240 to 6,372 s each on 8 vCPUs (AMD EPYC, Intel Xeon).", "HSE06 band edges of the host in our DFT code (5 atoms): 7 s on 16 vCPUs (AMD EPYC).", "HSE06 relaxation of the host's own cell in our DFT code (5 atoms): 13 s on 8 vCPUs (AMD EPYC).", "HSE06 band edges of the host in our DFT code (5 atoms): 16 s on 8 vCPUs (Intel Xeon).", "DD-RSH-CAM single point, with a search for lower states, in our DFT code, 2 runs (60 to 61 atoms): 134 to 341 s each on 8 vCPUs (AMD EPYC).", "DD-RSH-CAM relaxation, with a search for lower states, in our DFT code, 8 runs (60 to 61 atoms): 403 to 6,168 s each on 8 vCPUs (AMD EPYC, Intel Xeon).", "DD-RSH-CAM band edges of the host in our DFT code (5 atoms): 13 s on 16 vCPUs (AMD EPYC).", "DD-RSH-CAM relaxation of the host's own cell in our DFT code (5 atoms): 23 s on 8 vCPUs (AMD EPYC).", "DD-RSH-CAM band edges of the host in our DFT code (5 atoms): 83 s on 8 vCPUs (Intel Xeon).", "HSE06 single point of a reference in our DFT code (4 atoms): 20 s on 8 vCPUs (AMD EPYC).", "r²SCAN single point, with a search for lower states, in our DFT code, 5 runs (60 to 61 atoms): 25 to 122 s each on 8 vCPUs (AMD EPYC, Intel Xeon).", "r²SCAN single point of a reference in our DFT code (4 atoms): 3 s on 8 vCPUs (AMD EPYC).", "G₀W₀ of the host in our DFT code (5 atoms): 6 s on 16 vCPUs (AMD EPYC).", "G₀W₀ of a doped supercell in our DFT code, 2 runs (61 atoms): 87 s each on 16 vCPUs (Intel Xeon)."]}